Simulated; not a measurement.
{"material": "monolayer WSSe (Se side down) on AuIn₂(111)", "family": "contacts to monolayer semiconductors", "design": {"channel": "Se-down-WSSe", "contact": "AuIn2", "face": null}, "system": "monolayer WSSe (Se side down) on AuIn₂(111)", "channel": "WSSe (Se side down)", "contact": "AuIn₂", "contact_structure": "fluorite", "contact_face": "(111)", "method": "One unstrained sheet on a slab of the contact, relaxed in r²SCAN+rVV10 by our DFT code, with 0.1 eV of Gaussian smearing, from a structure that the learned potential PET-MAD had chosen and relaxed. The free sheet's HSE06 band edges, with spin–orbit shifts from r²SCAN in VASP, are placed by the electrostatic potential at the sheet's innermost atoms. The values are the cells' weighted mean.", "check_against_measurements": {"summary": "Against published spectra of 18 monolayers on clean conductors (such as those of Bruix et al.), hole barriers were 0.20 eV off (root mean square, and 0.64 at worst), and the change from one channel to another 0.13 eV off, while three monolayer transistors' electron barriers (Xing et al. and Liu et al.) were 0.16 to 0.63 eV under the calculated ones. The change from one contact to another is much less sure: in those spectra it was 0.23 eV off, no better than predicting no change (0.20), and in devices, mostly of thicker flakes that were calculated as one sheet, it was 0.34 eV off against 0.42, a gain that rests on one laboratory's series, with only 5 of 14 large calculated changes measured at half their size or more. One more measured contact gave no result, as its relaxation didn't settle. A later comparison, with one spectrum each of MoSSe, WSSe, PtTe₂, phosphorene, arsenene and PbI₂ (such as that of Sakano et al.), was worse: their hole barriers were 0.38 eV off (0.73 for phosphorene), and a change of channel 0.41 eV, against 0.73 for predicting none. Beyond those, only the dichalcogenides of Mo and W, PtSe₂, InSe and GaSe were compared. The other properties, the metallic compounds and most of the other contacts weren't.", "properties": {"electron barrier": {"bar": "missed, with an error of 0.23 eV in a change of contact in spectra, against 0.20 for predicting no change, though it met the bar in devices and, over all the spectra, for a change of channel", "least_change_taken_as_resolved": "0.45 eV"}, "hole barrier": {"bar": "missed, with an error of 0.23 eV in a change of contact in spectra, against 0.20 for predicting no change, though it met the bar in devices and, over all the spectra, for a change of channel", "least_change_taken_as_resolved": "0.45 eV"}}, "failed": {"a barrier's change between two contacts, against spectra": "an error in a change of 0.23 eV, against a bar of 0.40 and 0.20 for predicting no change, though it beat that against devices"}}, "limits": "This is an ideal, clean and static contact to an undoped sheet, unlike a metal that is evaporated straight onto one. The free sheet's edges are moved rigidly, which leaves out the contact's screening of the gap and the mixing of their states. Barriers read from transistors can be far lower. Only pure Fe, Co and Ni have spin, and no charge density wave is looked for, though a contact's free top layer can relax into one. The sheet can shift one thin slab's work function by up to about 0.3 eV.", "notes": ["its edges are moved with the potential at its middle, so once carriers enter a band that lies on one side, the barriers can be off by about 0.3 eV"], "definitions": "The electron barrier is the sheet's conduction edge less the Fermi level, and the hole barrier the Fermi level less its valence edge. The spacing is between the two facing planes of atoms. The work of separation parts the two without letting either relax.", "free_sheet": {"structure": "Janus 2H", "lattice_A": [3.233, 3.233], "ionisation_energy_eV": 5.216, "electron_affinity_eV": 3.286}, "values": {"electron_barrier_eV": 0.835, "hole_barrier_eV": 1.095, "work_function_of_slab_underside_eV": 4.21, "vacuum_level_change_on_adding_sheet_eV": 0.644, "rigid_work_of_separation_J_per_m2": 0.41, "spacing_between_outer_planes_A": 2.968}, "cells": [{"contact_thickness": "9 planes", "contact_strains": [0.0176, 0.0176], "area_A2": 171.99, "weight": 0.5, "values": {"electron_barrier_eV": 0.83, "hole_barrier_eV": 1.1, "work_function_of_slab_underside_eV": 4.207, "vacuum_level_change_on_adding_sheet_eV": 0.642, "rigid_work_of_separation_J_per_m2": 0.411, "spacing_between_outer_planes_A": 2.963}, "largest_force_eV_per_A": 0.033, "structure_from_learned_potential": {"cell_A": [[-1.616, -13.999, 0.0], [11.315, -8.4, 0.0], [0.0, 0.0, 29.297]], "symbols": ["W", "S", "Se", "W", "S", "Se", "W", "S", "Se", "W", "S", "Se", "W", "S", "Se", "W", "S", "Se", "W", "S", "Se", "W", "S", "Se", "W", "S", "Se", "W", "S", "Se", "W", "S", "Se", "W", "S", "Se", "W", "S", "Se", "W", "S", "Se", "W", "S", "Se", "W", "S", "Se", "W", "S", "Se", "W", "S", "Se", "W", "S", "Se", "In", "In", "In", "In", "In", "In", "In", "In", "In", "Au", "Au", "Au", "Au", "Au", "Au", "Au", "Au", "Au", "In", "In", "In", "In", "In", "In", "In", "In", "In", "In", "In", "In", "In", "In", "In", "In", "In", "In", "Au", "Au", "Au", "Au", "Au", "Au", "Au", "Au", "Au", "In", "In", "In", "In", "In", "In", "In", "In", "In", "In", "In", "In", "In", "In", "In", "In", "In", "In", "Au", "Au", "Au", "Au", "Au", "Au", "Au", "Au", "Au", "In", "In", "In", "In", "In", "In", "In", "In", "In"], "positions_A": [[6.478, -29.236, 20.758], [6.475, -27.376, 22.293], [6.476, -27.374, 19.048], [4.861, -26.452, 20.758], [4.861, -24.577, 22.289], [4.866, -24.574, 19.074], [3.24, -23.639, 20.761], [3.246, -21.776, 22.296], [3.241, -21.774, 19.069], [11.326, -32.043, 20.753], [11.324, -30.18, 22.293], [11.331, -30.173, 19.06], [9.709, -29.249, 20.76], [9.709, -27.376, 22.289], [9.706, -27.373, 19.073], [8.084, -26.439, 20.76], [8.094, -24.576, 22.297], [8.095, -24.577, 19.065], [6.485, -23.637, 20.76], [6.479, -21.775, 22.293], [6.481, -21.776, 19.048], [4.865, -20.848, 20.759], [4.86, -18.979, 22.293], [4.865, -18.982, 19.07], [3.24, -18.044, 20.762], [3.242, -16.176, 22.292], [3.24, -16.178, 19.068], [12.942, -29.241, 20.767], [12.941, -27.375, 22.297], [12.949, -27.38, 19.066], [11.332, -26.438, 20.757], [11.327, -24.579, 22.293], [11.328, -24.581, 19.048], [9.712, -23.654, 20.76], [9.709, -21.778, 22.288], [9.711, -21.783, 19.073], [8.086, -20.84, 20.756], [8.093, -18.979, 22.296], [8.094, -18.971, 19.065], [6.479, -18.046, 20.762], [6.478, -16.177, 22.293], [6.48, -16.171, 19.069], [4.862, -15.24, 20.762], [4.862, -13.377, 22.297], [4.858, -13.381, 19.066], [3.246, -12.444, 20.766], [3.242, -10.574, 22.293], [3.247, -10.581, 19.061], [12.937, -23.646, 20.758], [12.942, -21.78, 22.294], [12.949, -21.774, 19.068], [11.332, -20.842, 20.759], [11.33, -18.978, 22.292], [11.324, -18.976, 19.059], [9.708, -18.045, 20.766], [9.708, -16.176, 22.295], [9.711, -16.182, 19.069], [6.468, -14.945, 16.209], [2.687, -12.125, 16.177], [-1.063, -9.335, 16.174], [6.983, -10.269, 16.144], [3.224, -7.476, 16.173], [-0.525, -4.681, 16.145], [7.531, -5.595, 16.207], [3.779, -2.792, 16.208], [0.003, 0.02, 16.144], [9.699, -10.578, 15.4], [5.941, -7.771, 15.343], [2.167, -4.977, 15.342], [8.618, -19.901, 15.343], [4.851, -17.109, 15.312], [1.076, -14.324, 15.341], [9.153, -15.236, 15.342], [5.386, -12.452, 15.345], [1.62, -9.646, 15.311], [8.082, -12.755, 14.449], [4.311, -9.955, 14.449], [0.539, -7.155, 14.449], [8.621, -8.088, 14.449], [4.85, -5.289, 14.449], [1.078, -2.489, 14.449], [7.544, -17.421, 14.449], [3.772, -14.622, 14.449], [0.0, -11.822, 14.449], [4.85, -17.11, 12.491], [1.078, -14.31, 12.491], [8.621, -19.91, 12.491], [5.388, -12.444, 12.491], [1.616, -9.644, 12.491], [9.16, -15.244, 12.491], [5.927, -7.777, 12.491], [2.155, -4.978, 12.491], [9.699, -10.577, 12.491], [8.082, -12.755, 11.598], [4.311, -9.955, 11.598], [0.539, -7.155, 11.598], [8.621, -8.088, 11.598], [4.85, -5.289, 11.598], [1.078, -2.489, 11.598], [7.544, -17.421, 11.598], [3.772, -14.622, 11.598], [0.0, -11.822, 11.598], [6.466, -14.933, 10.662], [2.694, -12.133, 10.662], [-1.078, -9.333, 10.662], [7.005, -10.266, 10.662], [3.233, -7.466, 10.662], [-0.539, -4.666, 10.662], [7.544, -5.6, 10.662], [3.772, -2.8, 10.662], [0.0, 0.0, 10.662], [4.85, -5.289, 8.727], [1.078, -2.489, 8.727], [8.621, -8.088, 8.727], [3.772, -14.622, 8.727], [0.0, -11.822, 8.727], [7.544, -17.421, 8.727], [4.311, -9.955, 8.727], [0.539, -7.155, 8.727], [8.082, -12.755, 8.727], [6.466, -14.933, 7.799], [2.694, -12.133, 7.799], [-1.078, -9.333, 7.799], [7.005, -10.266, 7.799], [3.233, -7.466, 7.799], [-0.539, -4.666, 7.799], [7.544, -5.6, 7.799], [3.772, -2.8, 7.799], [0.0, 0.0, 7.799], [4.85, -17.11, 7.0], [1.078, -14.31, 7.0], [8.621, -19.91, 7.0], [5.388, -12.444, 7.0], [1.616, -9.644, 7.0], [9.16, -15.244, 7.0], [5.927, -7.777, 7.0], [2.155, -4.978, 7.0], [9.699, -10.577, 7.0]]}, "structure_after_dft": {"cell_A": [[-1.616, -13.999, 0.0], [11.315, -8.4, 0.0], [0.0, 0.0, 29.297]], "symbols": ["W", "S", "Se", "W", "S", "Se", "W", "S", "Se", "W", "S", "Se", "W", "S", "Se", "W", "S", "Se", "W", "S", "Se", "W", "S", "Se", "W", "S", "Se", "W", "S", "Se", "W", "S", "Se", "W", "S", "Se", "W", "S", "Se", "W", "S", "Se", "W", "S", "Se", "W", "S", "Se", "W", "S", "Se", "W", "S", "Se", "W", "S", "Se", "In", "In", "In", "In", "In", "In", "In", "In", "In", "Au", "Au", "Au", "Au", "Au", "Au", "Au", "Au", "Au", "In", "In", "In", "In", "In", "In", "In", "In", "In", "In", "In", "In", "In", "In", "In", "In", "In", "In", "Au", "Au", "Au", "Au", "Au", "Au", "Au", "Au", "Au", "In", "In", "In", "In", "In", "In", "In", "In", "In", "In", "In", "In", "In", "In", "In", "In", "In", "In", "Au", "Au", "Au", "Au", "Au", "Au", "Au", "Au", "Au", "In", "In", "In", "In", "In", "In", "In", "In", "In"], "positions_A": [[6.483, -29.241, 20.765], [6.477, -27.374, 22.295], [6.48, -27.374, 19.05], [4.861, -26.447, 20.762], [4.864, -24.574, 22.29], [4.866, -24.571, 19.077], [3.243, -23.634, 20.769], [3.246, -21.772, 22.301], [3.244, -21.771, 19.062], [11.329, -32.04, 20.759], [11.328, -30.177, 22.295], [11.329, -30.17, 19.057], [9.709, -29.246, 20.77], [9.712, -27.372, 22.291], [9.709, -27.372, 19.077], [8.09, -26.431, 20.768], [8.096, -24.574, 22.306], [8.097, -24.574, 19.057], [6.491, -23.64, 20.768], [6.481, -21.772, 22.294], [6.48, -21.774, 19.05], [4.861, -20.843, 20.765], [4.863, -18.977, 22.297], [4.863, -18.976, 19.068], [3.242, -18.043, 20.77], [3.244, -16.173, 22.297], [3.246, -16.173, 19.068], [12.947, -29.237, 20.769], [12.943, -27.372, 22.301], [12.949, -27.375, 19.055], [11.336, -26.439, 20.763], [11.331, -24.576, 22.295], [11.33, -24.574, 19.05], [9.708, -23.65, 20.768], [9.711, -21.775, 22.291], [9.714, -21.778, 19.077], [8.092, -20.835, 20.762], [8.096, -18.977, 22.301], [8.097, -18.97, 19.055], [6.484, -18.044, 20.77], [6.482, -16.173, 22.297], [6.482, -16.174, 19.068], [4.864, -15.235, 20.771], [4.866, -13.373, 22.301], [4.86, -13.376, 19.055], [3.249, -12.444, 20.769], [3.244, -10.572, 22.294], [3.25, -10.576, 19.057], [12.945, -23.638, 20.765], [12.948, -21.774, 22.301], [12.95, -21.772, 19.062], [11.337, -20.841, 20.77], [11.333, -18.973, 22.294], [11.327, -18.976, 19.057], [9.709, -18.041, 20.769], [9.711, -16.176, 22.301], [9.712, -16.178, 19.062], [6.468, -14.934, 16.113], [2.69, -12.122, 16.107], [-1.068, -9.336, 16.107], [6.994, -10.269, 16.075], [3.225, -7.476, 16.108], [-0.533, -4.676, 16.075], [7.541, -5.605, 16.112], [3.768, -2.799, 16.113], [0.003, 0.009, 16.075], [9.698, -10.578, 15.309], [5.927, -7.778, 15.291], [2.155, -4.982, 15.291], [8.622, -19.909, 15.292], [4.848, -17.112, 15.288], [1.078, -14.313, 15.291], [9.157, -15.245, 15.291], [5.384, -12.444, 15.292], [1.615, -9.644, 15.266], [8.082, -12.755, 14.45], [4.311, -9.955, 14.45], [0.539, -7.155, 14.45], [8.621, -8.088, 14.45], [4.85, -5.289, 14.45], [1.078, -2.489, 14.45], [7.544, -17.421, 14.45], [3.772, -14.622, 14.45], [0.0, -11.822, 14.45], [4.85, -17.11, 12.474], [1.078, -14.31, 12.474], [8.621, -19.91, 12.474], [5.388, -12.444, 12.474], [1.616, -9.644, 12.474], [9.16, -15.244, 12.474], [5.927, -7.777, 12.474], [2.155, -4.978, 12.474], [9.699, -10.577, 12.474], [8.082, -12.755, 11.599], [4.311, -9.955, 11.599], [0.539, -7.155, 11.599], [8.621, -8.088, 11.599], [4.85, -5.289, 11.599], [1.078, -2.489, 11.599], [7.544, -17.421, 11.599], [3.772, -14.622, 11.599], [0.0, -11.822, 11.599], [6.466, -14.933, 10.675], [2.694, -12.133, 10.675], [-1.078, -9.333, 10.675], [7.005, -10.266, 10.675], [3.233, -7.466, 10.675], [-0.539, -4.666, 10.675], [7.544, -5.6, 10.675], [3.772, -2.8, 10.675], [0.0, 0.0, 10.675], [4.85, -5.289, 8.746], [1.078, -2.489, 8.746], [8.621, -8.088, 8.746], [3.772, -14.622, 8.746], [0.0, -11.822, 8.746], [7.544, -17.421, 8.746], [4.311, -9.955, 8.746], [0.539, -7.155, 8.746], [8.082, -12.755, 8.746], [6.466, -14.933, 7.884], [2.694, -12.133, 7.884], [-1.078, -9.333, 7.884], [7.005, -10.266, 7.884], [3.233, -7.466, 7.884], [-0.539, -4.666, 7.884], [7.544, -5.6, 7.884], [3.772, -2.8, 7.884], [0.0, 0.0, 7.884], [4.85, -17.11, 7.028], [1.078, -14.31, 7.028], [8.621, -19.91, 7.028], [5.388, -12.444, 7.028], [1.616, -9.644, 7.028], [9.16, -15.244, 7.028], [5.927, -7.777, 7.028], [2.155, -4.978, 7.028], [9.699, -10.577, 7.028]]}}, {"contact_thickness": "12 planes", "contact_strains": [0.0176, 0.0176], "area_A2": 171.99, "weight": 0.5, "values": {"electron_barrier_eV": 0.839, "hole_barrier_eV": 1.091, "work_function_of_slab_underside_eV": 4.213, "vacuum_level_change_on_adding_sheet_eV": 0.646, "rigid_work_of_separation_J_per_m2": 0.41, "spacing_between_outer_planes_A": 2.973}, "largest_force_eV_per_A": 0.025, "structure_from_learned_potential": {"cell_A": [[-1.616, -13.999, 0.0], [11.315, -8.4, 0.0], [0.0, 0.0, 33.038]], "symbols": ["W", "S", "Se", "W", "S", "Se", "W", "S", "Se", "W", "S", "Se", "W", "S", "Se", "W", "S", "Se", "W", "S", "Se", "W", "S", "Se", "W", "S", "Se", "W", "S", "Se", "W", "S", "Se", "W", "S", "Se", "W", "S", "Se", "W", "S", "Se", "W", "S", "Se", "W", "S", "Se", "W", "S", "Se", "W", "S", "Se", "W", "S", "Se", "In", "In", "In", "In", "In", "In", "In", "In", "In", "Au", "Au", "Au", "Au", "Au", "Au", "Au", "Au", "Au", "In", "In", "In", "In", "In", "In", "In", "In", "In", "In", "In", "In", "In", "In", "In", "In", "In", "In", "Au", "Au", "Au", "Au", "Au", "Au", "Au", "Au", "Au", "In", "In", "In", "In", "In", "In", "In", "In", "In", "In", "In", "In", "In", "In", "In", "In", "In", "In", "Au", "Au", "Au", "Au", "Au", "Au", "Au", "Au", "Au", "In", "In", "In", "In", "In", "In", "In", "In", "In", "In", "In", "In", "In", "In", "In", "In", "In", "In", "Au", "Au", "Au", "Au", "Au", "Au", "Au", "Au", "Au", "In", "In", "In", "In", "In", "In", "In", "In", "In"], "positions_A": [[1.631, -28.281, 24.501], [1.632, -26.408, 26.029], [1.628, -26.406, 22.814], [0.006, -25.472, 24.501], [0.016, -23.609, 26.038], [0.018, -23.609, 22.805], [-1.593, -22.669, 24.501], [-1.599, -20.808, 26.034], [-1.596, -20.808, 22.789], [6.478, -31.071, 24.5], [6.484, -29.208, 26.036], [6.48, -29.206, 22.808], [4.864, -28.274, 24.506], [4.864, -26.407, 26.036], [4.872, -26.412, 22.806], [3.255, -25.471, 24.497], [3.25, -23.611, 26.033], [3.25, -23.613, 22.789], [1.634, -22.686, 24.501], [1.632, -20.81, 26.03], [1.633, -20.815, 22.814], [0.008, -19.872, 24.497], [0.014, -18.011, 26.038], [0.017, -18.003, 22.806], [-1.599, -17.079, 24.503], [-1.6, -15.209, 26.033], [-1.597, -15.203, 22.81], [8.104, -28.28, 24.499], [8.097, -26.41, 26.033], [8.104, -26.414, 22.81], [6.478, -25.476, 24.501], [6.48, -23.608, 26.032], [6.478, -23.61, 22.808], [4.86, -22.678, 24.497], [4.864, -20.812, 26.035], [4.872, -20.806, 22.809], [3.254, -19.874, 24.501], [3.253, -18.01, 26.033], [3.246, -18.008, 22.802], [1.631, -17.077, 24.508], [1.63, -15.207, 26.036], [1.634, -15.214, 22.81], [0.017, -14.269, 24.499], [0.013, -12.409, 26.034], [0.015, -12.408, 22.788], [-1.599, -11.484, 24.498], [-1.6, -9.61, 26.029], [-1.595, -9.607, 22.814], [8.1, -22.672, 24.502], [8.1, -20.809, 26.038], [8.095, -20.812, 22.806], [6.484, -19.875, 24.507], [6.48, -18.006, 26.033], [6.485, -18.013, 22.801], [4.866, -17.076, 24.494], [4.863, -15.212, 26.033], [4.87, -15.207, 22.8], [6.457, -14.942, 19.919], [2.706, -12.148, 19.888], [-1.099, -9.335, 19.886], [7.011, -10.258, 19.956], [3.238, -7.445, 19.891], [-0.55, -4.661, 19.952], [7.535, -5.593, 19.923], [3.786, -2.803, 19.922], [0.001, -0.012, 19.952], [9.699, -10.575, 19.053], [5.927, -7.79, 19.08], [2.152, -4.968, 19.082], [8.618, -19.916, 19.088], [4.853, -17.111, 19.051], [1.069, -14.304, 19.085], [9.174, -15.236, 19.084], [5.399, -12.443, 19.083], [1.619, -9.644, 19.142], [8.082, -12.755, 18.204], [4.311, -9.955, 18.204], [0.539, -7.155, 18.204], [8.621, -8.088, 18.204], [4.85, -5.289, 18.204], [1.078, -2.489, 18.204], [7.544, -17.421, 18.204], [3.772, -14.622, 18.204], [0.0, -11.822, 18.204], [4.85, -17.11, 16.227], [1.078, -14.31, 16.227], [8.621, -19.91, 16.227], [5.388, -12.444, 16.227], [1.616, -9.644, 16.227], [9.16, -15.244, 16.227], [5.927, -7.777, 16.227], [2.155, -4.978, 16.227], [9.699, -10.577, 16.227], [8.082, -12.755, 15.363], [4.311, -9.955, 15.363], [0.539, -7.155, 15.363], [8.621, -8.088, 15.363], [4.85, -5.289, 15.363], [1.078, -2.489, 15.363], [7.544, -17.421, 15.363], [3.772, -14.622, 15.363], [0.0, -11.822, 15.363], [6.466, -14.933, 14.409], [2.694, -12.133, 14.409], [-1.078, -9.333, 14.409], [7.005, -10.266, 14.409], [3.233, -7.466, 14.409], [-0.539, -4.666, 14.409], [7.544, -5.6, 14.409], [3.772, -2.8, 14.409], [0.0, 0.0, 14.409], [4.85, -5.289, 12.522], [1.078, -2.489, 12.522], [8.621, -8.088, 12.522], [3.772, -14.622, 12.522], [0.0, -11.822, 12.522], [7.544, -17.421, 12.522], [4.311, -9.955, 12.522], [0.539, -7.155, 12.522], [8.082, -12.755, 12.522], [6.466, -14.933, 11.581], [2.694, -12.133, 11.581], [-1.078, -9.333, 11.581], [7.005, -10.266, 11.581], [3.233, -7.466, 11.581], [-0.539, -4.666, 11.581], [7.544, -5.6, 11.581], [3.772, -2.8, 11.581], [0.0, 0.0, 11.581], [4.85, -17.11, 10.679], [1.078, -14.31, 10.679], [8.621, -19.91, 10.679], [5.388, -12.444, 10.679], [1.616, -9.644, 10.679], [9.16, -15.244, 10.679], [5.927, -7.777, 10.679], [2.155, -4.978, 10.679], [9.699, -10.577, 10.679], [3.233, -7.466, 8.725], [-0.539, -4.666, 8.725], [7.005, -10.266, 8.725], [2.155, -16.799, 8.725], [-1.616, -13.999, 8.725], [5.927, -19.599, 8.725], [2.694, -12.133, 8.725], [-1.078, -9.333, 8.725], [6.466, -14.933, 8.725], [4.85, -17.11, 7.805], [1.078, -14.31, 7.805], [8.621, -19.91, 7.805], [5.388, -12.444, 7.805], [1.616, -9.644, 7.805], [9.16, -15.244, 7.805], [5.927, -7.777, 7.805], [2.155, -4.978, 7.805], [9.699, -10.577, 7.805], [4.85, -5.289, 7.0], [1.078, -2.489, 7.0], [8.621, -8.088, 7.0], [3.772, -14.622, 7.0], [0.0, -11.822, 7.0], [7.544, -17.421, 7.0], [4.311, -9.955, 7.0], [0.539, -7.155, 7.0], [8.082, -12.755, 7.0]]}, "structure_after_dft": {"cell_A": [[-1.616, -13.999, 0.0], [11.315, -8.4, 0.0], [0.0, 0.0, 33.038]], "symbols": ["W", "S", "Se", "W", "S", "Se", "W", "S", "Se", "W", "S", "Se", "W", "S", "Se", "W", "S", "Se", "W", "S", "Se", "W", "S", "Se", "W", "S", "Se", "W", "S", "Se", "W", "S", "Se", "W", "S", "Se", "W", "S", "Se", "W", "S", "Se", "W", "S", "Se", "W", "S", "Se", "W", "S", "Se", "W", "S", "Se", "W", "S", "Se", "In", "In", "In", "In", "In", "In", "In", "In", "In", "Au", "Au", "Au", "Au", "Au", "Au", "Au", "Au", "Au", "In", "In", "In", "In", "In", "In", "In", "In", "In", "In", "In", "In", "In", "In", "In", "In", "In", "In", "Au", "Au", "Au", "Au", "Au", "Au", "Au", "Au", "Au", "In", "In", "In", "In", "In", "In", "In", "In", "In", "In", "In", "In", "In", "In", "In", "In", "In", "In", "Au", "Au", "Au", "Au", "Au", "Au", "Au", "Au", "Au", "In", "In", "In", "In", "In", "In", "In", "In", "In", "In", "In", "In", "In", "In", "In", "In", "In", "In", "Au", "Au", "Au", "Au", "Au", "Au", "Au", "Au", "Au", "In", "In", "In", "In", "In", "In", "In", "In", "In"], "positions_A": [[1.631, -28.279, 24.534], [1.635, -26.405, 26.056], [1.631, -26.406, 22.842], [0.013, -25.466, 24.532], [0.018, -23.607, 26.07], [0.018, -23.607, 22.823], [-1.588, -22.673, 24.532], [-1.597, -20.804, 26.058], [-1.597, -20.808, 22.813], [6.481, -31.067, 24.533], [6.484, -29.204, 26.064], [6.482, -29.204, 22.825], [4.869, -28.27, 24.532], [4.867, -26.405, 26.064], [4.871, -26.408, 22.819], [3.258, -25.473, 24.526], [3.253, -23.609, 26.058], [3.25, -23.608, 22.813], [1.631, -22.682, 24.532], [1.633, -20.807, 26.056], [1.636, -20.81, 22.841], [0.014, -19.868, 24.526], [0.018, -18.009, 26.064], [0.018, -18.003, 22.819], [-1.595, -17.077, 24.534], [-1.596, -15.206, 26.06], [-1.597, -15.207, 22.832], [8.1, -28.276, 24.528], [8.101, -26.409, 26.06], [8.1, -26.408, 22.831], [6.48, -25.474, 24.533], [6.482, -23.605, 26.06], [6.483, -23.605, 22.83], [4.866, -22.671, 24.527], [4.87, -20.808, 26.063], [4.871, -20.805, 22.826], [3.258, -19.874, 24.534], [3.255, -18.006, 26.057], [3.248, -18.009, 22.82], [1.632, -17.074, 24.532], [1.633, -15.209, 26.064], [1.634, -15.211, 22.825], [0.022, -14.274, 24.528], [0.016, -12.408, 26.058], [0.018, -12.406, 22.813], [-1.601, -11.48, 24.527], [-1.597, -9.608, 26.056], [-1.596, -9.605, 22.842], [8.102, -22.669, 24.534], [8.102, -20.806, 26.064], [8.098, -20.809, 22.82], [6.487, -19.875, 24.532], [6.481, -18.005, 26.057], [6.488, -18.008, 22.819], [4.868, -17.074, 24.521], [4.868, -15.211, 26.057], [4.867, -15.204, 22.82], [6.456, -14.942, 19.865], [2.7, -12.139, 19.828], [-1.086, -9.335, 19.827], [7.001, -10.261, 19.866], [3.236, -7.457, 19.83], [-0.54, -4.672, 19.864], [7.54, -5.588, 19.865], [3.784, -2.803, 19.864], [0.006, 0.0, 19.862], [9.699, -10.578, 18.999], [5.928, -7.778, 19.001], [2.156, -4.974, 19.003], [8.617, -19.911, 19.005], [4.849, -17.11, 18.986], [1.076, -14.311, 19.003], [9.16, -15.242, 19.003], [5.391, -12.447, 19.004], [1.617, -9.644, 19.034], [8.082, -12.755, 18.174], [4.311, -9.955, 18.174], [0.539, -7.155, 18.174], [8.621, -8.088, 18.174], [4.85, -5.289, 18.174], [1.078, -2.489, 18.174], [7.544, -17.421, 18.174], [3.772, -14.622, 18.174], [0.0, -11.822, 18.174], [4.85, -17.11, 16.206], [1.078, -14.31, 16.206], [8.621, -19.91, 16.206], [5.388, -12.444, 16.206], [1.616, -9.644, 16.206], [9.16, -15.244, 16.206], [5.927, -7.777, 16.206], [2.155, -4.978, 16.206], [9.699, -10.577, 16.206], [8.082, -12.755, 15.326], [4.311, -9.955, 15.326], [0.539, -7.155, 15.326], [8.621, -8.088, 15.326], [4.85, -5.289, 15.326], [1.078, -2.489, 15.326], [7.544, -17.421, 15.326], [3.772, -14.622, 15.326], [0.0, -11.822, 15.326], [6.466, -14.933, 14.423], [2.694, -12.133, 14.423], [-1.078, -9.333, 14.423], [7.005, -10.266, 14.423], [3.233, -7.466, 14.423], [-0.539, -4.666, 14.423], [7.544, -5.6, 14.423], [3.772, -2.8, 14.423], [0.0, 0.0, 14.423], [4.85, -5.289, 12.492], [1.078, -2.489, 12.492], [8.621, -8.088, 12.492], [3.772, -14.622, 12.492], [0.0, -11.822, 12.492], [7.544, -17.421, 12.492], [4.311, -9.955, 12.492], [0.539, -7.155, 12.492], [8.082, -12.755, 12.492], [6.466, -14.933, 11.6], [2.694, -12.133, 11.6], [-1.078, -9.333, 11.6], [7.005, -10.266, 11.6], [3.233, -7.466, 11.6], [-0.539, -4.666, 11.6], [7.544, -5.6, 11.6], [3.772, -2.8, 11.6], [0.0, 0.0, 11.6], [4.85, -17.11, 10.68], [1.078, -14.31, 10.68], [8.621, -19.91, 10.68], [5.388, -12.444, 10.68], [1.616, -9.644, 10.68], [9.16, -15.244, 10.68], [5.927, -7.777, 10.68], [2.155, -4.978, 10.68], [9.699, -10.577, 10.68], [3.233, -7.466, 8.749], [-0.539, -4.666, 8.749], [7.005, -10.266, 8.749], [2.155, -16.799, 8.749], [-1.616, -13.999, 8.749], [5.927, -19.599, 8.749], [2.694, -12.133, 8.749], [-1.078, -9.333, 8.749], [6.466, -14.933, 8.749], [4.85, -17.11, 7.881], [1.078, -14.31, 7.881], [8.621, -19.91, 7.881], [5.388, -12.444, 7.881], [1.616, -9.644, 7.881], [9.16, -15.244, 7.881], [5.927, -7.777, 7.881], [2.155, -4.978, 7.881], [9.699, -10.577, 7.881], [4.85, -5.289, 6.98], [1.078, -2.489, 6.98], [8.621, -8.088, 6.98], [3.772, -14.622, 6.98], [0.0, -11.822, 6.98], [7.544, -17.421, 6.98], [4.311, -9.955, 6.98], [0.539, -7.155, 6.98], [8.082, -12.755, 6.98]]}}], "notes_on_the_results": {"notes": ["the sheet is polar, so its ionisation energy and affinity are those of the side that faces the contact; on the free sheet's far side the vacuum level differs from that side's by +0.71 eV, in r²SCAN"]}, "run_times": ["starting structure from the learned potential PET-MAD, 2 runs (138 to 165 atoms): 63 to 70 s each on 16 vCPUs (AMD EPYC, Intel Xeon).", "r²SCAN+rVV10 relaxation in our DFT code, 2 runs (138 to 165 atoms): 1,092 to 1,469 s each on 60 vCPUs (AMD EPYC).", "r²SCAN+rVV10 single point in our DFT code, 2 runs (138 to 165 atoms): 459 to 564 s each on 60 vCPUs (Intel Xeon).", "r²SCAN+rVV10 single points on the whole and its two parts in our DFT code, 2 runs (138 to 165 atoms): 379 to 622 s each on 60 vCPUs (AMD EPYC)."]}